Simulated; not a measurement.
{"formula": "La4PTeS2", "space_group": "P2/m", "property": "orbital make-up of the electronic states", "method": {"name": "r²SCAN+rVV10, with Löwdin's projections of the states", "program": "our DFT code", "known_error": "In our tests on 61 crystals, our DFT code and VASP agreed within 0.05 eV on a centre and 1 point on a share nine times in ten, but another choice of orbitals often changes a share by 10 to 60% of itself, and typically moves a centre by 0.1 eV, or by 0.3 for an early metal's d and 0.7 for a metal's p."}, "notes": ["Our DFT code projects the states on free atoms' orbitals, made orthogonal by Löwdin's method, and our own script averages over energy, so counts and shares are approximate.", "A shell's centre is the mean energy of the middle 80% of its filled states, over all its element's atoms, and its marks are the means around their 10% and 90% points. Its count includes its share of the bonds, so a formally empty shell has one too.", "Energies are from the Fermi level, and states are counted down to −12 eV, or −17 for La 5d, P 3p, Te 5s, Te 5p and S 3p. A shell may have gaps between its marks, so its centre is a mean and needn't be a level. Weight in a distant band can pull a mark far out, and the centre too.", "Densities of states are of both spins, and are converged to about 5%, except beside narrow peaks and in dips. Those at the Fermi level are averaged over about 0.1 eV, so beside a steep edge they take in its tail.", "The rest of the states lies in shells that aren't named, such as most elements' outer s, or in no orbital, as between the atoms. Most metals' empty p shells aren't projected on, so their neighbours' counts and shares take in part of that weight.", "The d shell of La is wide enough to take in part of the neighbours' states, so its weight in the filled states and at the Fermi level can be too high.", "The f shell of La is empty in the free atom, so its count is mixed in from other states, and its weight in the filled states and at the Fermi level depends much on the projection.", "These states are calculated without spin–orbit coupling, which would split Te 5p."], "values": {"filled_shells": {"La 5d": {"electrons_per_atom": 2.1, "centre_eV": null, "lower_mark_eV": null, "upper_mark_eV": -0.4}, "La 4f": {"electrons_per_atom": 0.2, "centre_eV": -2.36, "lower_mark_eV": -4.8, "upper_mark_eV": -0.2}, "P 3p": {"electrons_per_atom": 3.8, "centre_eV": -2.62, "lower_mark_eV": -3.3, "upper_mark_eV": -2.3}, "Te 5s": {"electrons_per_atom": 1.5, "centre_eV": -12.05, "lower_mark_eV": -12.1, "upper_mark_eV": -12.0}, "Te 5p": {"electrons_per_atom": 4.3, "centre_eV": -3.77, "lower_mark_eV": -5.0, "upper_mark_eV": -3.1}, "S 3p": {"electrons_per_atom": 4.5, "centre_eV": -4.49, "lower_mark_eV": -5.2, "upper_mark_eV": -3.4}}, "states_at_the_fermi_level_per_eV_per_atom": 0.44, "mean_states_per_eV_per_atom_in_ranges_from_the_fermi_level": {"−1.5 to 0 eV": 0.25, "−0.3 to 0 eV": 0.38, "0 to 0.3 eV": 0.46, "0 to 1.5 eV": 0.83}, "shares_at_the_fermi_level_percent": {"La 5d": 73, "La 4f": 15, "S 3p": 3, "Te 5p": 2, "P 3p": 2, "the rest": 5}, "states_at_the_fermi_level_per_eV_per_atom_of_its_element": {"La 5d": 0.64, "La 4f": 0.13, "P 3p": 0.07, "Te 5s": 0.001, "Te 5p": 0.077, "S 3p": 0.048}}, "structure": {"cell": {"a": 7.373, "b": 4.26, "c": 7.528, "beta": 109.21}, "sites": [["La", "2m", 0.2698, 0, 0.7766], ["La", "2n", 0.2554, 0.5, 0.2335], ["P", "1a", 0, 0, 0], ["Te", "1f", 0, 0.5, 0.5], ["S", "1e", 0.5, 0.5, 0], ["S", "1g", 0.5, 0, 0.5]], "relaxed_in": "r²SCAN+rVV10", "starting_structure": "a calculated one from the Alexandria database"}, "ground_state": {"method": "r²SCAN+rVV10", "program": "our DFT code", "energy_above_hull_meV_per_atom": 43, "magnetic_order": "none"}, "notes_on_the_results": {"notes": ["Part of La 5d lies far down, among the s bands, which pull its lower mark down to −8.9 eV, and can pull its centre too, which comes out at −3.18 eV, so neither is given as a value.", "Within 1.5 eV of the Fermi level the density of states, per eV and atom and averaged over about 0.1 eV, is highest (2.24) at the upper end of that range. Within 1.5 eV of the Fermi level it is lowest (0.017) at the lower end of that range."]}, "run_times": {"this_property": ["Our DFT code, r²SCAN+rVV10 single point with density of states (8 atoms, 200 k-points, 1,600-point k-mesh for the density of states): 37 s on 16 vCPUs (AMD EPYC)."]}}